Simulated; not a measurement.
{"formula": "Li4Sn3V5O16", "space_group": "P1", "property": "electric field gradients and quadrupole couplings", "method": {"name": "r²SCAN+U (U = 1 eV on V)", "program": "dft", "known_error": "In our tests on 74 crystals, none a known magnet or with a U, 83 quadrupole couplings lay typically 10% from the measured ones, but small ones can be far off, and in four salts with nearly degenerate d orbitals Fe's Mössbauer splittings were mostly 1.6 to 3 times too large."}, "notes": ["The gradients are for atoms at rest. Vzz is the tensor's principal value of largest size. A coupling is the size of eQVzz/h, for the isotope's tabulated quadrupole moment Q (Stone, IAEA, INDC(NDS)-0833, 2021). A site's number counts its element's sites in the structure's order.", "Spin–orbit coupling is left out, which can move the gradients at and beside Sn. In our tests it moved some heavy elements' by next to nothing, and Bi's in Bi₂Se₃ by over half.", "The gradients are those of the magnetic state, whose order, uneven filling of the orbitals or slight distortion can give a site a gradient or an asymmetry that the structure's symmetry forbids. Where it makes a site's atoms differ, the largest is given. An NQR line leaves out the hyperfine field of that order, which would split it.", "The remaining notes are on the crystal's structure and ground state.", "In our tests on oxides, the gap in r²SCAN with a U missed measured ones by 0.5 eV on average, and was about as often too wide as too narrow.", "r²SCAN+U can choose the wrong magnetic order, or give one to a crystal that really has none."], "caution": "Some of these results are doubtful; see the notes after them.", "structure": {"cell": {"a": 6.006, "b": 6.053, "c": 9.565, "alpha": 89.56, "beta": 89.8, "gamma": 60.39}, "sites": [["Li", "1a", 0, 0, 0], ["Li", "1a", 0.0214, 0.9793, 0.4906], ["Li", "1a", 0.3497, 0.3, 0.5925], ["Li", "1a", 0.6931, 0.6099, 0.099], ["Sn", "1a", 0.1866, 0.6196, 0.2766], ["Sn", "1a", 0.3525, 0.8027, 0.7771], ["Sn", "1a", 0.8457, 0.8031, 0.7775], ["V", "1a", 0.2143, 0.1135, 0.2729], ["V", "1a", 0.3513, 0.2952, 0.0025], ["V", "1a", 0.6873, 0.1371, 0.2832], ["V", "1a", 0.6895, 0.6302, 0.5006], ["V", "1a", 0.8445, 0.3111, 0.7754], ["O", "1a", 0.0143, 0.9739, 0.6733], ["O", "1a", 0.0303, 0.9639, 0.1814], ["O", "1a", 0.0645, 0.4262, 0.1477], ["O", "1a", 0.1711, 0.145, 0.8887], ["O", "1a", 0.1742, 0.6515, 0.8988], ["O", "1a", 0.3448, 0.2901, 0.3901], ["O", "1a", 0.3531, 0.7991, 0.3912], ["O", "1a", 0.4873, -0.0011, 0.1568], ["O", "1a", 0.5071, 0.4267, 0.149], ["O", "1a", 0.5332, 0.9367, 0.6456], ["O", "1a", 0.5394, 0.4878, 0.6474], ["O", "1a", 0.6802, 0.6387, 0.8938], ["O", "1a", 0.6851, 0.143, 0.8903], ["O", "1a", 0.8505, 0.8062, 0.3921], ["O", "1a", 0.8707, 0.2839, 0.3797], ["O", "1a", 0.9743, 0.4891, 0.6479]], "relaxed_in": "r²SCAN+U (U = 1 eV on V)", "starting_structure": "a calculated one from the Materials Project"}, "values": {"sites": {"Li1": {"Vzz_1e21_V_per_m2": -0.14, "asymmetry": 0.81, "isotope": "7Li", "quadrupole_coupling_size_MHz": 0.136, "highest_NQR_line_MHz": 0.075}, "Li2": {"Vzz_1e21_V_per_m2": -0.111, "asymmetry": 0.55, "isotope": "7Li", "quadrupole_coupling_size_MHz": 0.107, "highest_NQR_line_MHz": 0.056}, "Li3": {"Vzz_1e21_V_per_m2": 0.029, "asymmetry": 0.56, "isotope": "7Li", "quadrupole_coupling_size_MHz": 0.028, "highest_NQR_line_MHz": 0.015}, "Li4": {"Vzz_1e21_V_per_m2": 0.086, "asymmetry": 0.54, "isotope": "7Li", "quadrupole_coupling_size_MHz": 0.083, "highest_NQR_line_MHz": 0.044}, "Sn1": {"Vzz_1e21_V_per_m2": -8.21, "asymmetry": 0.37}, "Sn2": {"Vzz_1e21_V_per_m2": -5.69, "asymmetry": 0.43}, "Sn3": {"Vzz_1e21_V_per_m2": -5.55, "asymmetry": 0.29}, "V1": {"Vzz_1e21_V_per_m2": 7.12, "asymmetry": 0.49, "Vzz_axis": "towards a neighbouring O", "isotope": "51V", "quadrupole_coupling_size_MHz": 8.95, "highest_NQR_line_MHz": 1.87}, "V2": {"Vzz_1e21_V_per_m2": -6.17, "asymmetry": 0.92, "Vzz_axis": "at 68° to its shortest bond (to O)", "isotope": "51V", "quadrupole_coupling_size_MHz": 7.76, "highest_NQR_line_MHz": 1.51}, "V3": {"Vzz_1e21_V_per_m2": -9.09, "asymmetry": 0.47, "Vzz_axis": "towards a neighbouring O", "isotope": "51V", "quadrupole_coupling_size_MHz": 11.4, "highest_NQR_line_MHz": 2.39}, "V4": {"Vzz_1e21_V_per_m2": -7.67, "asymmetry": 0.08, "Vzz_axis": "towards a neighbouring O", "isotope": "51V", "quadrupole_coupling_size_MHz": 9.64, "highest_NQR_line_MHz": 2.07}, "V5": {"Vzz_1e21_V_per_m2": -9.01, "asymmetry": 0.02, "Vzz_axis": "towards a neighbouring O", "isotope": "51V", "quadrupole_coupling_size_MHz": 11.3, "highest_NQR_line_MHz": 2.43}, "O1": {"Vzz_1e21_V_per_m2": -4.37, "asymmetry": 0.5, "isotope": "17O", "quadrupole_coupling_size_MHz": 2.7, "highest_NQR_line_MHz": 0.777}, "O2": {"Vzz_1e21_V_per_m2": -3.6, "asymmetry": 0.97, "isotope": "17O", "quadrupole_coupling_size_MHz": 2.23, "highest_NQR_line_MHz": 0.593}, "O3": {"Vzz_1e21_V_per_m2": -2.8, "asymmetry": 0.9, "isotope": "17O", "quadrupole_coupling_size_MHz": 1.74, "highest_NQR_line_MHz": 0.467}, "O4": {"Vzz_1e21_V_per_m2": -3.79, "asymmetry": 0.88, "isotope": "17O", "quadrupole_coupling_size_MHz": 2.35, "highest_NQR_line_MHz": 0.633}, "O5": {"Vzz_1e21_V_per_m2": -6.25, "asymmetry": 0.04, "isotope": "17O", "quadrupole_coupling_size_MHz": 3.87, "highest_NQR_line_MHz": 1.16}, "O6": {"Vzz_1e21_V_per_m2": -2.87, "asymmetry": 0.92, "isotope": "17O", "quadrupole_coupling_size_MHz": 1.78, "highest_NQR_line_MHz": 0.476}, "O7": {"Vzz_1e21_V_per_m2": -3.54, "asymmetry": 0.37, "isotope": "17O", "quadrupole_coupling_size_MHz": 2.19, "highest_NQR_line_MHz": 0.64}, "O8": {"Vzz_1e21_V_per_m2": 1.36, "asymmetry": 0.54, "isotope": "17O", "quadrupole_coupling_size_MHz": 0.842, "highest_NQR_line_MHz": 0.24}, "O9": {"Vzz_1e21_V_per_m2": 3.07, "asymmetry": 0.9, "isotope": "17O", "quadrupole_coupling_size_MHz": 1.9, "highest_NQR_line_MHz": 0.51}, "O10": {"Vzz_1e21_V_per_m2": -4.41, "asymmetry": 0.07, "isotope": "17O", "quadrupole_coupling_size_MHz": 2.73, "highest_NQR_line_MHz": 0.818}, "O11": {"Vzz_1e21_V_per_m2": 3.31, "asymmetry": 0.62, "isotope": "17O", "quadrupole_coupling_size_MHz": 2.05, "highest_NQR_line_MHz": 0.577}, "O12": {"Vzz_1e21_V_per_m2": -3.48, "asymmetry": 0.62, "isotope": "17O", "quadrupole_coupling_size_MHz": 2.15, "highest_NQR_line_MHz": 0.607}, "O13": {"Vzz_1e21_V_per_m2": -3.69, "asymmetry": 0.91, "isotope": "17O", "quadrupole_coupling_size_MHz": 2.29, "highest_NQR_line_MHz": 0.614}, "O14": {"Vzz_1e21_V_per_m2": -3.3, "asymmetry": 0.86, "isotope": "17O", "quadrupole_coupling_size_MHz": 2.04, "highest_NQR_line_MHz": 0.553}, "O15": {"Vzz_1e21_V_per_m2": -1.88, "asymmetry": 0.39, "isotope": "17O", "quadrupole_coupling_size_MHz": 1.16, "highest_NQR_line_MHz": 0.339}, "O16": {"Vzz_1e21_V_per_m2": 3.17, "asymmetry": 0.64, "isotope": "17O", "quadrupole_coupling_size_MHz": 1.96, "highest_NQR_line_MHz": 0.551}}}, "ground_state": {"method": "r²SCAN+U", "program": "dft", "energy_above_hull_meV_per_atom": 60, "magnetic_order": "ferromagnetic", "kind_of_order_is_decided_in_this_method": false}, "notes_on_the_results": {"notes": ["By Löwdin's projections, V3's d orbitals hold 3.28 electrons, and dxy + dx²−y² − (dxz + dyz)/2 − dz² is −0.62, with z along the axis of Vzz; V4's d orbitals hold 3.18 electrons, and dxy + dx²−y² − (dxz + dyz)/2 − dz² is −0.68, with z along the axis of Vzz; V5's d orbitals hold 3.29 electrons, and dxy + dx²−y² − (dxz + dyz)/2 − dz² is −0.67, with z along the axis of Vzz. These counts move charge from anions to cations, so they compare only between sites with like neighbours, and to about 0.03 electron. A positive imbalance makes Vzz more positive, but uneven p orbitals, which aren't counted, often outweigh it.", "Where the asymmetry is near 1, Vzz's sign and axis say little.", "The remaining notes are on the crystal's structure and ground state.", "The magnetic order is undecided, since the lowest states are too close to rank with confidence.", "The gap depends on the order: in r²SCAN+U and on the same k-points, another state, with opposed spins and no net moment, has a gap that is 0.06 eV wider.", "The electrons with a U may settle in several states, and this is the lowest that a search found in this cell."]}, "run_times": {"this_property": ["r²SCAN+U single point with electric field gradients (28 atoms, 144 k-points, spin-polarised): 3.1 min on 16 vCPUs (Intel Xeon).", "r²SCAN+U single point (28 atoms, 144 k-points, spin-polarised): 93 s on 16 vCPUs (AMD EPYC).", "Together these used 74 vCPU-minutes."]}}